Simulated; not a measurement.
{"material": "amorphous SiO₂/largely crystalline HfO₂ with an oxide layer of 50% Al and 50% Ga", "family": "dipole layers between amorphous silica and largely crystalline hafnia", "design": {"dopant": "Ga", "codopant": "Al", "share": 50}, "added_cations_1e14_per_cm2": {"Al": 3.63, "Ga": 3.63}, "method": "Learned potentials made this structure. NEP89 quenched the two films, and PET-MAD relaxed them, and then, with every mass set to 25 u, melted the middle of the stack at 5000 K, held it at 3200 K for 4.5 ps, cooled it to 1400 K in 9 ps and then to 100 K, and relaxed it. r²SCAN at 500 eV (PAW, Γ point, dipole correction) then relaxed it for up to 12 steps, towards 0.12 eV/Å. Atoms tagged 0 stayed where the potentials put them, and those tagged 2 moved as one body. The undoped stacks' and crystalline oxides' values were calculated beforehand in the DFT code, with the same PAW files. A threshold shift is the vacuum step of a blank, which is the same stack with a layer of HfO₂, less this stack's.", "check_against_measurements": "This method missed its check: for six elements, differences between mean shifts were 0.32 V off, where 0.25 was allowed and predicting no change gives 0.44. That supports a large change's direction, and not its size. The other quantities are unchecked. Measured with Al alone, in other stacks: +40 mV for each 10¹⁴/cm² (Suarez-Segovia et al., IEEE Electron Device Letters), and +0.12 V for 0.56 nm of its oxide (Zheng et al., IEEE Transactions on Electron Devices, 2022). No measured shift was compared for Ga.", "limits": "There is no silicon channel, gate metal or fixed charge, and the layer was put at the interface by hand. The potentials have no explicit long-range electrostatics. PET-MAD's energies favour large dipoles more than r²SCAN's do, so it probably exaggerates differences between layers. The slab's free faces can set its gap. The melt's height is fixed by an assumed volume for each oxide, which the added thickness mostly repeats.", "note": "This is one small glass. Its step scatters from glass to glass by 0.6 to 1.2 V, depending on the layer, so only the mean of many is a prediction. A state's shares are as the DFT code divides it among the atoms, and another division would give other shares.", "zero_of_the_shifts": "The blank only adds HfO₂ to HfO₂, which should shift nothing, yet its vacuum step lies 0.26 ± 0.05 V from that of the stack with no layer, for an unknown cause. So the zero of these shifts is unsure by about that much, and those from the blank were mostly more negative than the measured ones.", "threshold_shift_of_all_cells_V": {"mean": 0.173, "standard_error": 0.076, "cells": 128, "mean_from_the_stack_with_no_layer": 0.437}, "r2SCAN": {"vacuum_step_hafnia_less_silica_eV": -0.76, "slab_gap_eV": 4.102, "highest_filled_state_shares": {"O": 0.95, "Si": 0.0, "Hf": 0.05, "Al": 0.0, "Ga": 0.0}, "lowest_empty_state_shares": {"O": 0.56, "Si": 0.06, "Hf": 0.02, "Al": 0.01, "Ga": 0.34}, "threshold_shift_V": -1.168, "largest_force_left_eV_per_angstrom": 0.053, "dopants": {"Al": {"effective_coordination_number": 4.08, "oxygen_bond_angstrom": 1.771, "share_of_its_oxygens_on_Si": 0.53, "share_of_its_oxygens_on_Hf": 0.41}, "Ga": {"effective_coordination_number": 3.74, "oxygen_bond_angstrom": 1.835, "share_of_its_oxygens_on_Si": 0.46, "share_of_its_oxygens_on_Hf": 0.38}}, "Si_O_Si_bridges": 41, "oxygens_on_one_Si": 14, "O_O_bonds": 0}, "structure_from_the_learned_potentials": {"cell_angstrom": [10.5, 10.5, 28.0], "elements": "O O O O Si O O Si Si Si O O Si O O O O Si Si O O O O O Si Si O Si O O O O O Si Si Si O Si Si Si Si O O O O O O Si O O O O O O O O O O Si Si Si O O Si O O Si O O O Si O O O O O Hf O O Hf O O O O Hf O O O O O O O Hf O Hf O Hf O O Hf O O Hf Hf Hf Hf O Hf Hf O O Hf O O Hf O O O O O O Hf Hf O Hf O O O O O Hf Hf Hf O O Hf O Hf O O Hf O O O O Al O O Ga O O O Ga Ga O O Ga O O Al Al O O Al", "tags": "10110100000110001001000101100101011111111000110110010101111011101001000121111222212212211111221112221112111221121212212121112112121222221221122211111111111111111111", "positions_angstrom": [[2.438, 5.644, 10.099], [8.428, 9.501, 7.173], [1.319, 2.606, 9.295], [0.934, 9.515, 14.741], [6.46, 1.243, 5.697], [4.266, 1.072, 11.851], [7.334, 5.438, 5.414], [0.918, 10.482, 6.211], [5.293, 10.36, 7.942], [8.407, 6.592, 5.872], [3.147, 2.494, 5.78], [9.916, 7.911, 12.732], [6.726, 9.874, 10.245], [2.041, 4.934, 5.75], [6.105, 4.55, 7.664], [6.341, 0.931, 7.289], [5.34, 10.329, 9.531], [0.314, 2.493, 8.024], [7.405, 8.448, 7.869], [1.77, 0.149, 9.9], [0.814, 1.424, 6.934], [8.409, 8.034, 5.042], [5.873, 8.886, 7.48], [1.638, 3.31, 14.68], [0.693, 5.272, 6.618], [5.665, 0.496, 12.516], [5.582, 0.21, 14.068], [3.574, 0.929, 5.825], [9.287, 2.164, 8.417], [5.366, 2.779, 9.47], [3.861, 0.274, 7.301], [3.172, 8.484, 14.118], [2.281, 0.068, 5.313], [0.908, 9.543, 9.044], [2.43, 9.428, 15.276], [0.119, 6.551, 12.301], [3.793, 3.959, 11.79], [1.223, 6.498, 9.491], [9.233, 0.998, 9.618], [8.778, 1.281, 14.282], [3.132, 6.986, 13.436], [7.872, 6.982, 7.364], [10.147, 10.115, 5.263], [5.003, 0.852, 5.027], [6.312, 9.685, 11.765], [1.371, 8.114, 9.602], [0.218, 3.897, 7.283], [3.565, 2.445, 12.386], [10.16, 1.513, 10.872], [9.927, 5.966, 5.847], [1.153, 6.205, 7.846], [4.895, 5.293, 9.856], [7.592, 0.254, 5.037], [3.147, 0.352, 15.644], [3.555, 4.084, 7.791], [7.673, 0.762, 10.013], [3.941, 6.683, 12.01], [4.222, 2.545, 13.935], [1.288, 1.569, 10.565], [6.264, 4.364, 6.032], [3.758, 5.413, 11.01], [9.87, 10.047, 9.296], [0.089, 6.212, 10.68], [4.898, 4.13, 8.704], [8.14, 3.737, 10.894], [6.743, 2.852, 5.582], [3.355, 4.049, 6.165], [9.652, 5.349, 13.018], [0.94, 9.397, 7.415], [4.732, 4.597, 5.477], [8.635, 9.6, 5.564], [7.445, 8.641, 9.498], [4.431, 9.522, 21.158], [4.674, 4.154, 16.008], [8.228, 5.966, 17.126], [8.271, 7.695, 19.204], [9.575, 4.302, 17.733], [7.2, 0.776, 22.917], [1.902, 9.52, 20.951], [0.66, 2.522, 22.54], [7.2, 7.778, 22.929], [9.321, 7.765, 15.406], [7.2, 4.271, 22.924], [4.757, 4.276, 22.966], [4.236, 0.691, 17.364], [4.757, 7.77, 22.968], [4.436, 2.524, 21.152], [5.628, 1.801, 16.584], [8.237, 0.754, 19.346], [3.037, 4.18, 19.363], [3.135, 2.643, 17.3], [9.763, 1.253, 15.606], [5.905, 2.523, 22.546], [9.679, 9.522, 21.16], [8.679, 5.891, 14.986], [3.118, 5.922, 17.544], [6.905, 6.058, 18.73], [4.758, 0.775, 22.968], [7.151, 6.031, 20.968], [5.904, 9.522, 22.549], [0.532, 4.256, 19.174], [3.013, 7.872, 19.312], [9.49, 0.763, 17.647], [0.655, 6.023, 22.542], [1.687, 2.535, 18.825], [1.575, 9.49, 18.813], [0.489, 0.834, 19.057], [3.317, 7.772, 21.437], [5.9, 6.023, 22.549], [2.018, 2.116, 11.887], [5.715, 0.851, 18.99], [8.564, 7.774, 21.451], [0.408, 2.692, 17.205], [7.15, 9.524, 20.964], [6.782, 9.556, 18.842], [4.434, 6.024, 21.149], [10.012, 4.276, 22.971], [8.338, 2.559, 17.543], [1.953, 7.776, 22.915], [5.783, 4.24, 18.666], [9.68, 6.026, 21.156], [1.6, 6.033, 18.879], [6.883, 2.486, 18.861], [3.003, 0.648, 19.082], [3.32, 4.274, 21.434], [0.155, 9.556, 17.358], [9.737, 2.449, 13.51], [1.907, 2.525, 20.951], [9.555, 4.232, 15.618], [1.954, 4.27, 22.908], [4.25, 7.685, 17.688], [3.322, 0.773, 21.435], [8.568, 4.275, 21.449], [10.013, 0.774, 22.969], [9.683, 2.526, 21.157], [0.659, 9.52, 22.541], [0.486, 7.803, 19.132], [8.57, 0.774, 21.446], [1.953, 0.77, 22.905], [1.602, 6.502, 13.01], [9.549, 7.852, 17.574], [1.904, 6.029, 20.956], [10.011, 7.771, 22.973], [7.156, 2.528, 20.962], [6.618, 1.789, 12.204], [9.896, 8.97, 14.137], [8.169, 9.603, 17.397], [8.242, 4.412, 19.32], [4.133, 4.32, 17.815], [0.198, 6.069, 17.392], [5.731, 7.702, 19.144], [5.246, 9.441, 17.365], [3.215, 3.198, 15.402], [6.735, 2.638, 10.626], [7.468, 2.112, 14.638], [6.854, 5.632, 14.509], [9.129, 3.675, 12.344], [5.653, 6.445, 16.926], [8.814, 10.296, 13.713], [5.333, 5.644, 15.351], [0.138, 2.834, 15.335], [3.883, 6.098, 14.524], [2.619, 8.774, 16.865], [5.804, 1.75, 14.852]]}, "structure_after_r2SCAN": {"cell_angstrom": [10.5, 10.5, 28.0], "elements": "O O O O Si O O Si Si Si O O Si O O O O Si Si O O O O O Si Si O Si O O O O O Si Si Si O Si Si Si Si O O O O O O Si O O O O O O O O O O Si Si Si O O Si O O Si O O O Si O O O O O Hf O O Hf O O O O Hf O O O O O O O Hf O Hf O Hf O O Hf O O Hf Hf Hf Hf O Hf Hf O O Hf O O Hf O O O O O O Hf Hf O Hf O O O O O Hf Hf Hf O O Hf O Hf O O Hf O O O O Al O O Ga O O O Ga Ga O O Ga O O Al Al O O Al", "tags": "10110100000110001001000101100101011111111000110110010101111011101001000121111222212212211111221112221112111221121212212121112112121222221221122211111111111111111111", "positions_angstrom": [[2.232, 5.547, 10.115], [8.428, 9.501, 7.173], [1.3, 2.587, 9.301], [0.402, 9.613, 14.456], [6.46, 1.243, 5.697], [4.23, 1.129, 11.714], [7.334, 5.438, 5.414], [0.918, 10.482, 6.211], [5.293, 10.36, 7.942], [8.407, 6.592, 5.872], [3.147, 2.494, 5.78], [9.506, 8.067, 12.411], [6.689, 9.827, 10.249], [2.041, 4.934, 5.75], [6.105, 4.55, 7.664], [6.341, 0.931, 7.289], [5.32, 10.316, 9.524], [0.314, 2.493, 8.024], [7.405, 8.448, 7.869], [1.722, 0.12, 9.898], [0.814, 1.424, 6.934], [8.409, 8.034, 5.042], [5.873, 8.886, 7.48], [1.102, 3.334, 14.451], [0.693, 5.272, 6.618], [5.553, 0.465, 12.46], [5.282, 0.201, 13.993], [3.574, 0.929, 5.825], [9.287, 2.164, 8.417], [5.276, 2.743, 9.425], [3.861, 0.274, 7.301], [2.697, 8.667, 13.846], [2.281, 0.068, 5.313], [0.872, 9.514, 9.042], [1.892, 9.565, 14.998], [-0.28, 6.685, 12.093], [3.671, 3.954, 11.749], [1.103, 6.484, 9.471], [9.196, 0.967, 9.58], [8.24, 1.369, 14.057], [2.695, 7.125, 13.266], [7.872, 6.982, 7.364], [10.147, 10.115, 5.263], [5.003, 0.852, 5.027], [6.188, 9.629, 11.743], [1.326, 8.089, 9.616], [0.218, 3.897, 7.283], [3.443, 2.429, 12.284], [10.09, 1.478, 10.847], [9.927, 5.966, 5.847], [1.153, 6.205, 7.846], [4.768, 5.301, 9.847], [7.592, 0.254, 5.037], [2.608, 0.491, 15.375], [3.555, 4.084, 7.791], [7.636, 0.712, 9.968], [3.646, 6.698, 11.959], [3.884, 2.488, 13.872], [1.206, 1.531, 10.545], [6.264, 4.364, 6.032], [3.593, 5.402, 10.973], [9.833, 10.015, 9.269], [-0.176, 6.243, 10.497], [4.898, 4.13, 8.704], [7.96, 3.732, 10.664], [6.743, 2.852, 5.582], [3.355, 4.049, 6.165], [9.232, 5.508, 12.82], [0.94, 9.397, 7.415], [4.732, 4.597, 5.477], [8.635, 9.6, 5.564], [7.424, 8.606, 9.501], [3.636, 9.542, 20.882], [4.022, 4.173, 15.794], [7.555, 6.016, 16.842], [7.514, 7.733, 18.92], [8.878, 4.336, 17.474], [6.405, 0.795, 22.642], [1.107, 9.54, 20.676], [-0.135, 2.542, 22.264], [6.404, 7.798, 22.653], [8.734, 7.821, 15.091], [6.404, 4.291, 22.648], [3.961, 4.296, 22.69], [3.57, 0.696, 17.232], [3.961, 7.79, 22.693], [3.64, 2.544, 20.877], [5.069, 1.834, 16.551], [7.477, 0.754, 19.051], [2.276, 4.23, 19.084], [2.512, 2.629, 17.1], [9.227, 1.301, 15.386], [5.11, 2.542, 22.27], [8.883, 9.541, 20.885], [8.051, 5.945, 14.775], [2.425, 5.957, 17.289], [6.184, 6.072, 18.479], [3.963, 0.794, 22.693], [6.356, 6.051, 20.692], [5.108, 9.542, 22.274], [-0.221, 4.3, 18.943], [2.259, 7.903, 19.012], [8.768, 0.754, 17.364], [-0.14, 6.042, 22.266], [0.964, 2.58, 18.562], [0.842, 9.512, 18.534], [-0.248, 0.876, 18.746], [2.522, 7.792, 21.161], [5.104, 6.043, 22.274], [1.911, 2.061, 11.871], [4.96, 0.826, 18.834], [7.769, 7.794, 21.175], [-0.193, 2.842, 16.931], [6.354, 9.544, 20.688], [6.074, 9.545, 18.582], [3.639, 6.044, 20.874], [9.217, 4.296, 22.695], [7.702, 2.579, 17.311], [1.158, 7.795, 22.64], [5.05, 4.251, 18.446], [8.885, 6.046, 20.88], [0.874, 6.061, 18.601], [6.145, 2.471, 18.538], [2.259, 0.656, 18.84], [2.525, 4.293, 21.158], [-0.534, 9.562, 17.055], [9.227, 2.538, 13.336], [1.111, 2.545, 20.676], [8.941, 4.285, 15.339], [1.158, 4.289, 22.633], [3.554, 7.704, 17.422], [2.527, 0.792, 21.159], [7.773, 4.294, 21.173], [9.218, 0.794, 22.693], [8.887, 2.546, 20.881], [-0.137, 9.54, 22.266], [-0.267, 7.835, 18.86], [7.775, 0.794, 21.17], [1.158, 0.79, 22.63], [1.191, 6.651, 12.799], [8.844, 7.884, 17.302], [1.109, 6.049, 20.68], [9.216, 7.79, 22.697], [6.36, 2.548, 20.687], [6.594, 1.695, 12.14], [9.369, 9.042, 13.879], [7.467, 9.616, 17.112], [7.501, 4.452, 19.031], [3.425, 4.36, 17.574], [-0.485, 6.109, 17.103], [4.969, 7.712, 18.91], [4.587, 9.458, 17.101], [2.646, 3.071, 15.203], [6.653, 2.51, 10.536], [6.965, 2.178, 14.582], [6.236, 5.643, 14.275], [8.838, 3.827, 12.167], [5.006, 6.449, 16.729], [8.294, 10.381, 13.486], [4.735, 5.644, 15.16], [-0.423, 2.909, 15.102], [3.304, 6.308, 14.48], [2.002, 8.916, 16.59], [5.335, 1.735, 14.826]]}, "run_times": ["melt and quench of 2 cells with the learned potential PET-MAD, 64 runs (164 atoms): 2,013 to 5,082 s each on 4 vCPUs (AMD EPYC, Intel Xeon).", "r²SCAN relaxation, 128 runs (164 atoms): 107 to 628 s each on 16 vCPUs (AMD EPYC, Intel Xeon).", "HSE06 single point, 4 runs (164 atoms): 346 to 918 s each on 16 vCPUs (AMD EPYC, Intel Xeon)."]}